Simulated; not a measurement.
{"formula": "CoNbO4", "space_group": "C2/m", "property": "doping limits", "method": {"name": "r²SCAN supercells of the charged native defects, at one k-point, corrected for their size, and set against HSE06's band edges", "program": "VASP 6.6.1, with our DFT code for the band edges and the permittivity, and pydefect 0.10.1 for the correction", "known_error": "Where two crystals' limits differed by 0.75 eV or more, the one with the lower value had reached the higher measured carrier density in 26 of 26 p-type pairs, mostly against three oxides, and 36 of 47 n-type ones, and in wide gaps the limits can be too hopeful by 0.7 eV or more."}, "notes": ["A limit is the Fermi level at which the first of these native defects costs nothing, and says nothing of whether a dopant dissolves or is shallow.", "The remaining notes are on the crystal's structure and ground state.", "The gap in r²SCAN is typically 20 to 30% too narrow, by our tests."], "caution": "The crystal's structure or ground state is in some doubt; see the notes after the results.", "values": {"host_band_gap_eV": 3.37, "growth_for_these_limits": "the one that needs the least gas"}, "structure": {"cell": {"a": 12.076, "b": 3.794, "c": 6.447, "beta": 107.84}, "sites": [["Co", "4i", 0.2047, 0, 0.3278], ["Nb", "4i", 0.1048, 0, 0.7371], ["O", "4i", 0.0571, 0, 0.3623], ["O", "4i", 0.1438, 0, 0.0272], ["O", "4i", 0.2635, 0, 0.6384], ["O", "4i", 0.3582, 0, 0.3021]], "relaxed_in": "r²SCAN", "starting_structure": "a measured one from the Crystallography Open Database"}, "ground_state": {"method": "r²SCAN", "program": "our DFT code", "energy_above_hull_meV_per_atom": 38, "magnetic_order": "none"}, "notes_on_the_results": {"notes": ["The limits are from vacancies of Co, Nb and O; interstitial Co, Nb and O; the antisites O on Co, O on Nb, Co on O, Nb on O, Nb on Co and Co on Nb. Of the sites of O, only three were calculated. Net charges are in brackets, with any spin. With its electrons paired, each is taken at its usual charges, or, if it has none, at growing charges of both signs, up to one that is too great for it, and beyond 4 only as far as its ions' full charges lead. Unpaired electrons are tried where one of those states has a level for them. A listed state needn't be the defect's stable one anywhere in the gap, and at a high charge may include carriers that the host traps beside it. High spins are tried on an added Co atom, but seldom on those around a defect. The supercell has 96 atoms, and its images lie 10.0 Å apart. There, at one mean-value k-point, away from Γ, VASP relaxed 143 defect structures with PBEsol, and then, with r²SCAN, each defect's best at each charge that it held. A relaxation stops, often at its first step in the second functional, once it is predicted to gain under 4 meV more in the first or 8 meV in the second, and that gain is counted. One that runs out of steps may have up to 50 meV left. The size correction (after Kumagai and Oba) uses a static permittivity of 8.9 to 18.2 by axis.", "Aligned by the mean electrostatic potential, HSE06's valence-band top lies 1.46 eV below r²SCAN's, and its conduction-band bottom 0.80 eV above r²SCAN's, whose gap is 1.11 eV with the supercell's settings. HSE06 may make the gap of a non-magnetic compound of Co far too wide, as it does that of pyrite, FeS₂, by over 1 eV, and the limits then too deep. The chemical potentials are bounded by the crystal's competing phases, calculated in our DFT code with r²SCAN at 0 K, and by O₂ at 1000 K and 1 bar, with free energies from CODATA and the NIST-JANAF tables. Any lower form of its own formula is ignored. These energies put the crystal 38 meV per atom above its competing phases of other formulas, so it is taken as level with them, which narrows the chemical potentials' range or fixes them.", "p-type limit: 1.14 eV, counted from the valence-band top into the gap. With the Fermi level there, Nb on Co (2+) costs nothing. This is with chemical potentials, counted from the elements at 0 K, of −2.14 eV for Co, −8.15 eV for Nb and −0.78 eV for O, in equilibrium with solid Co₂O₃ (structure by analogy), solid Nb₂O₅ from the Materials Project and solid Co₃O₄ from the Materials Project. By these energies the crystal can't form from O₂ at 1000 K and 1 bar (−1.10 eV for O), so the growth that needs the least of that gas is taken, whether or not it is the best. For p-type doping it is usually the worst. The limit depends on how stable solid Co₂O₃ really is, for which only a predicted structure was used.", "In that growth, with the Fermi level at the valence-band top, the formation energies, in the order in which the donors would pin it, are −2.29 eV for Nb on Co (2+), −1.52 eV for interstitial Co (2+, spin 3/2), −0.82 eV for the O vacancy (2+), −2.01 eV for interstitial Nb (5+), −0.74 eV for interstitial Nb (4+, spin 1/2), −0.17 eV for Nb on O (5+), 1.11 eV for Co on O (3+), 1.80 eV for Nb on O (4+, spin 1/2), 1.35 eV for Co on O (2+, spin 1/2), 0.95 eV for the O vacancy (+, spin 1/2), 3.51 eV for Nb on O (3+), 1.94 eV for interstitial Co (+), 4.42 eV for Co on O (+) and 8.30 eV for O on Co (+). Nb on Co (2+) has 6 O at 1.84 to 2.12 Å, where Co had 6 O at 1.85 to 1.93 Å.", "n-type limit: 0.64 eV, counted from the conduction-band bottom into the gap. With the Fermi level there, Co on Nb (2−, spin 2) costs nothing. This is in the same growth. The limit depends on how stable solid Co₂O₃ really is, for which only a predicted structure was used.", "In that growth, with the Fermi level at the conduction-band bottom, the formation energies, in the order in which the acceptors would pin it, are −1.28 eV for Co on Nb (2−, spin 2), −0.30 eV for Co on Nb (−, spin 5/2), −0.70 eV for the Co vacancy (3−), 0.05 eV for interstitial O (2−), 0.16 eV for the Co vacancy (2−, spin 1/2), 1.80 eV for the Nb vacancy (2−, spin 3/2), 2.75 eV for the Nb vacancy (3−), 2.81 eV for O on Nb (3−), 2.82 eV for O on Nb (2−, spin 1/2), 3.88 eV for O on Co (2−, spin 1/2), 3.67 eV for O on Nb (−, spin 2), 4.66 eV for the Nb vacancy (−, spin 1) and 5.15 eV for O on Co (−). Where a defect costs more at a greater charge, by these energies it never takes that charge with the Fermi level in the gap. Co on Nb (2−, spin 2) has 6 O at 1.81 to 1.99 Å, where Nb had 4 O at 1.78 to 1.98 Å, and lies 0.3 Å off the site.", "Interstitial Co (3+), O on Co (3+), O on Co (2+), O on Nb (+), Co on O (5+), Co on O (4+), Nb on O (7+) and Nb on O (6+) are left out, since each doesn't hold that charge here, and takes electrons from the valence band or from distant atoms. Interstitial Nb (3+), interstitial Nb (+), Nb on O (+), the Nb vacancy (5−), the Nb vacancy (4−), O on Co (3−), O on Nb (5−), O on Nb (4−), Co on O (−), Co on O (3−), Co on O (2−) and Nb on O (−) are left out, since each doesn't hold that charge here, and gives electrons to the conduction band or to distant atoms. Whether a defect holds a charge was tested only in PBEsol or r²SCAN, so a state that is left out might be held with the Fermi level between r²SCAN's band edge and HSE06's. Both limits lie beyond r²SCAN's own band edges, so such a state could pin the Fermi level sooner. One of the runs for each of the Nb vacancy (−, spin 1) and O on Nb (−, spin 2) gave no usable energy, so a cheaper form may have been missed. A hole or an electron in a wide orbital that is made of a band's own states is taken to move with that band's edge from r²SCAN to HSE06. The formation energies above include that change, which is 2.92 eV for O on Co (+) and 1.46 eV for the Nb vacancy (−, spin 1).", "The remaining notes are on the crystal's structure and ground state.", "Learned potentials relaxed some other structures of this formula and put them higher, and DFT didn't calculate them, so one may still be lower."]}, "run_times": {"this_property": ["Our DFT code, r²SCAN single point (12 atoms, 72 k-points): 6 s on 4 vCPUs (AMD EPYC).", "Our DFT code, HSE06 single point with band energies (12 atoms, 135 k-points, bands at 4 k-points): 2.2 min on 16 vCPUs (AMD EPYC).", "Our DFT code, r²SCAN single point with band energies (12 atoms, 128 k-points, bands at 4 k-points): 12 s on 4 vCPUs (AMD EPYC).", "Our DFT code, r²SCAN DFPT Γ-point phonons, permittivity and Born charges with their ground state (12 atoms, 160 k-points, further k-points of its own for the field's response): 1.7 min on 16 vCPUs (AMD EPYC).", "pydefect, finite-size charge corrections, 180 runs: 2 to 4 s each on 4 vCPUs, summing to 7.3 min.", "Its runs, timed or not, include those on the perfect crystal, and any on an element, but not those behind its hull of competing phases."]}}